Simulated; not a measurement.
{"formula": "Mn2CuAu9", "space_group": "P4/mmm", "property": "magnetocrystalline anisotropy and orbital moments", "method": {"name": "r²SCAN with spin–orbit coupling, in the projected form, by second variation, summed by tetrahedra", "program": "dft", "known_error": "On 20 ferromagnetic metals in our tests, given their measured structures and orders, it had the measured easy direction for 16 and the anisotropy constant within a factor of two for 10, but another order can reverse its sign. r²SCAN has no unique form for spins that can tilt. On 60 random magnets with small cells, in the DFT code but with smearing, older PAW data and coarser k-meshes, the spin–orbit part in its multicollinear form, which we trust less, differed from the projected form's by a median of 21%, and had the other sign for 6. In the projected form, second variation came within 10% of self-consistent runs for 56 of the 58 of those that had both."}, "notes": ["With so heavy an element, second variation can be a third off a self-consistent result.", "The anisotropy is for 0 K, and includes the dipolar energy. We haven't tested the orbital moments against measurements.", "An element's sites are numbered as they come in the structure.", "The remaining notes are on the crystal's structure and ground state.", "r²SCAN can give a metal moments that are too large, or that the real one lacks, and can choose the wrong order."], "caution": "The crystal's structure or ground state is in some doubt; see the notes after the results.", "structure": {"cell": {"a": 4.071, "c": 12.123}, "sites": [["Mn", "2g", 0, 0, 0.3297], ["Cu", "1a", 0, 0, 0], ["Au", "1c", 0.5, 0.5, 0], ["Au", "2e", 0, 0.5, 0.5], ["Au", "2h", 0.5, 0.5, 0.3311], ["Au", "4i", 0, 0.5, 0.1628]], "relaxed_in": "r²SCAN", "starting_structure": "a calculated one from the Alexandria database"}, "values": {"anisotropy_constant_MJ_per_m3": 0.49, "anisotropy_energy_meV_per_magnetic_atom": 0.3, "easy_axis": "a", "hard_axis": "b", "direction_is_clear_of_the_k_point_error": true, "orbital_moments_μB": {"spins along a": {"Au2": 0.016, "Au4": 0.009}, "spins along c": {"Au2": 0.016, "Au4": 0.009}}}, "ground_state": {"method": "r²SCAN", "program": "dft", "energy_above_hull_meV_per_atom": 39, "magnetic_order": "antiferromagnetic"}, "notes_on_the_results": {"notes": ["In the calculated order, spins are opposed in half of the Mn–Mn pairs at 4.07 Å and in none at 4.13 Å. The real crystal's pattern can be another.", "Spin–orbit coupling is added to the collinear state by second variation. In r²SCAN the spin moments within atomic spheres are Mn ±4.39; Au2 ±0.05 and 0.00 μB.", "The easiest direction is a. Spins along c cost 0.305 meV per magnetic atom more, and along b, the hardest, 0.448. The barrier between the first two is K = 0.49 MJ/m³, to within about 0.04 from the k-points and how they are summed. The order has less symmetry than the crystal, and this is for the domain whose spins are reversed by the shortest step along b and kept by that along a.", "In meV per magnetic atom, the energy along c less that along a is made of +0.282 from spin–orbit coupling in second variation with smearing, +0.006 from removing the smearing and +0.017 from the dipolar fields between the atoms (without a sample's shape). Half the change in each element's spin–orbit energy is Mn +0.014, Cu +0.002, Au +0.269. That splits what two elements cause together equally between them, and would add up to the first part if second order were exact.", "Orbital moments are means over a site's atoms, projected on orthogonalised (Löwdin) atomic orbitals, in second variation, and positive where parallel to the atom's spin.", "The dipolar part is summed over the spin density of the run without spin–orbit coupling. It leaves out each atom's field on itself, taking an atom to be all the points that lie nearest to it.", "In its projected form, r²SCAN sees the spin density only along the direction that is being tested, so a tilt of the spins away from that direction has no exchange field.", "The finest k-mesh has 1,080 points. The directions' energies are summed on it by tetrahedra, which have no smearing but converge more slowly with the k-mesh. The density, the spin and orbital moments and the elements' shares have a Gaussian smearing of 0.1 eV. The PAW data and the cutoff, of 528 eV, are the defaults of the DFT code.", "The remaining notes are on the crystal's structure and ground state.", "In its magnetic order, a distortion strains the crystal by up to 0.2%, which is averaged out in the structure that is given."]}, "run_times": {"this_property": ["r²SCAN single point (24 atoms, 135 k-points, spin-polarised): 32 s on 16 vCPUs (Intel Xeon).", "NumPy and SciPy, dipolar sum over the spin density: 9 s on 16 vCPUs (Intel Xeon).", "r²SCAN single point with force-theorem magnetic anisotropy, continued from the converged state (24 atoms, 135 k-points, 1,080-point k-mesh for the non-self-consistent bands, spin-polarised): 6.4 min on 16 vCPUs (Intel Xeon).", "Together these used 1.9 vCPU-hours."]}}